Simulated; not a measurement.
{"formula": "Ag2BeSiTe4", "space_group": "I-4", "property": "vacancy", "of": {"defect": "Ag vacancy", "site": ["Ag", "2a", 0, 0, 0], "charge": 0}, "method": {"name": "r²SCAN+rVV10 supercell, relaxed in a fixed cell", "program": "dft", "known_error": "In 25 pure metals the vacancy's energy was 0.3 eV from the measured one on average and up to 1.1 eV off, and five vacancies other than O's in compounds with a gap were 0.2 to 1.1 eV too low; no alloy or metallic compound was checked, and of magnetic compounds only two oxides, whose O vacancies were 0.3 and 0.9 eV too high."}, "notes": ["It is in a supercell of 64 atoms that repeats every 12.5 Å.", "In the compound the chemical potential of Ag is at most its element's, and wherever it is lower, the vacancy costs less by as much.", "This functional tends to spread holes that may really be localised, with a distortion and a deep level, and no starting structure was made to localise a single one.", "Only the neutral defect was calculated, though in a crystal with a gap a charged one may cost less.", "An element's sites are numbered in the order in which the structure lists them.", "The values leave out spin–orbit coupling.", "The remaining notes are on the crystal's structure and ground state.", "r²SCAN+rVV10 puts Cu's and Ag's filled d levels too high, so such a compound's gap is typically 0.6 to 1.1 eV too narrow, and can close.", "With spin–orbit coupling a gap in r²SCAN+rVV10 is usually too narrow, so it needn't be nearer the real one than the gap without."], "caution": "Some of these results are doubtful; see the notes after them.", "values": {"formation_energy_with_its_atom_put_in_its_element_eV": 0.38, "the_same_with_no_atom_moved_eV": 0.76, "element_as": "fcc Ag (space group Fm-3m)", "change_of_net_moment_muB": null}, "structure": {"cell": {"a": 6.231, "c": 11.378}, "sites": [["Ag", "2a", 0, 0, 0], ["Ag", "2c", 0, 0.5, 0.25], ["Be", "2b", 0, 0, 0.5], ["Si", "2d", 0, 0.5, 0.75], ["Te", "8g", 0.2119, 0.2455, 0.6205]], "relaxed_in": "r²SCAN+rVV10", "starting_structure": "a calculated one from the Alexandria database"}, "ground_state": {"method": "r²SCAN+rVV10", "program": "dft", "energy_above_hull_meV_per_atom": 4, "magnetic_order": "none"}, "notes_on_the_results": {"notes": ["Of the sites that DFT relaxed, the cheapest is Ag1.", "Relaxing moves the nearest atoms: 4 Te by 0.24 Å inwards.", "It has no moment in this cell, where both spins share an odd number of electrons equally, though a lone vacancy would have at least one unpaired. The crystal's gap in r²SCAN+rVV10 is 1.25 eV, and the vacancy leaves 1.0 holes in the valence band or near it. Electrons or holes crowd the band of so small a cell, and an estimate of that, 0.18 eV, has been taken off the energy. Even so, the vacancy's energy can lie 0.5 eV from a lone one's.", "A learned potential (PET-OMat) gave DFT its first guesses, and found no other low minimum by pushing the atoms around this vacancy. Also relaxed: Ag2, 0.04 eV higher (its largest move is Te's 0.22 Å)."]}, "run_times": {"this_property": ["The learned potential PET-OMat, relaxations of a supercell with a vacancy (63 atoms, 2 defect positions): 57 s on 16 vCPUs (AMD EPYC).", "r²SCAN+rVV10 relaxation in a fixed cell, 3 runs (9 k-points, 4 steps): from 38 s (64 atoms) to 44 s (63 atoms) on 16 vCPUs (AMD EPYC), summing to 2.0 min.", "r²SCAN+rVV10 single point, 8 runs (63 atoms): from 17 s (9 k-points) to 63 s (9 k-points, spin-polarised) on 16 vCPUs (AMD EPYC), summing to 5.4 min.", "r²SCAN+rVV10 single point, 2 runs (8 atoms): 9 s (72 k-points) and 10 s (128 k-points) on 4 vCPUs (AMD EPYC).", "Together these used 2.2 vCPU-hours.", "Its runs, timed or not, include those on the perfect crystal, but not any shared ones behind its element's energy."]}}